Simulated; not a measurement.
{"formula": "Ba8IrO2", "space_group": "C2/m", "property": "Bader charges", "method": {"name": "r²SCAN+rVV10, with Bader's analysis of the density", "program": "our DFT code", "known_error": "In our tests on over 100 crystals, our DFT code's and VASP's mean charges of an element differed by 0.01 e in the median, and by about 0.3 e at most, in perchlorates, where our DFT code's match a calculation with all the electrons."}, "notes": ["Sites are numbered by element in the order of the structure's list, and are given only where an element's atoms differ by 0.05 e or more.", "A Bader charge is not an oxidation state: in a salt it's usually smaller, and in an alloy it also counts how the atoms share the space.", "Our own script averages the atoms' charges, and gives any maximum of the density on a bond between two like atoms of a non-metal or metalloid to those atoms.", "Electrons between the atoms, as in an electride, count as an atom's unless the density has a maximum there.", "The values leave out spin–orbit coupling.", "The remaining notes are on the crystal's structure and ground state.", "r²SCAN+rVV10 can give a metal moments that are too large, or that the real one lacks, and can choose the wrong order."], "structure": {"cell": {"a": 14.256, "b": 10.226, "c": 7.285, "beta": 90.82}, "sites": [["Ba", "4i", 0.1667, 0, 0.2915], ["Ba", "4i", 0.3608, 0, 0.7252], ["Ba", "8j", 0.1074, 0.1903, 0.7742], ["Ir", "2a", 0, 0, 0], ["O", "4i", 0.1978, 0, 0.6366]], "relaxed_in": "r²SCAN+rVV10", "starting_structure": "a calculated one from the Alexandria database"}, "values": {"mean_charges_e": {"Ba": 0.63, "Ir": -2.05, "O": -1.48}, "charges_of_unlike_sites_e": {"Ba1": 0.66, "Ba2": 0.44, "Ba3": 0.7}, "mean_basin_volumes_Å3": {"Ba": 55.7, "Ir": 45.9, "O": 19.8}}, "ground_state": {"method": "r²SCAN+rVV10", "program": "our DFT code", "energy_above_hull_meV_per_atom": 54, "magnetic_order": "ferromagnetic", "kind_of_order_is_decided_in_this_method": false}, "run_times": {"this_property": ["Our DFT code, r²SCAN+rVV10 single point with Bader charges (11 atoms, 192 k-points, spin-polarised): 12 min on 16 vCPUs (AMD EPYC)."]}}